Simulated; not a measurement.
{"formula": "Li2ThSnSe4", "space_group": "P2/m", "property": "electric field gradients and quadrupole couplings", "method": {"name": "r²SCAN+rVV10", "program": "dft", "known_error": "In our tests on 74 crystals, 83 quadrupole couplings of various elements lay typically 10% from the measured ones, and within 25% four times in five, though small ones can be far off."}, "notes": ["The gradients are for atoms at rest. Vzz is the tensor's principal value of largest size. A coupling is the size of eQVzz/h, for the isotope's tabulated quadrupole moment Q (Stone, IAEA, INDC(NDS)-0833, 2021). A site's number counts its element's sites in the structure's order.", "Spin–orbit coupling is left out, which can move the gradients at and beside Th and Sn. In our tests it moved some heavy elements' by next to nothing, and Bi's in Bi₂Se₃ by over half.", "We haven't compared a gradient at Th with measurement, so the known error doesn't cover it."], "caution": "Some of these results are doubtful; see the notes after them.", "values": {"sites": {"Li1": {"Vzz_1e21_V_per_m2": 0.027, "asymmetry": 0.68, "Vzz_axis": "at 19° to its shortest bond (to Se)", "isotope": "7Li", "quadrupole_coupling_size_MHz": 0.027, "highest_NQR_line_MHz": 0.014}, "Li2": {"Vzz_1e21_V_per_m2": -0.038, "asymmetry": 0.76, "Vzz_axis": "at 73° to its shortest bond (to Se)", "isotope": "7Li", "quadrupole_coupling_size_MHz": 0.037, "highest_NQR_line_MHz": 0.02}, "Th": {"Vzz_1e21_V_per_m2": -12.8, "asymmetry": 0.82, "isotope": "229Th", "quadrupole_coupling_size_MHz": 962, "highest_NQR_line_MHz": 262}, "Sn": {"Vzz_1e21_V_per_m2": 2.46, "asymmetry": 0.4}, "Se1": {"Vzz_1e21_V_per_m2": 6.68, "asymmetry": 0.01}, "Se2": {"Vzz_1e21_V_per_m2": -10.0, "asymmetry": 0.03}}}, "structure": {"cell": {"a": 6.805, "b": 4.201, "c": 7.332, "beta": 110.22}, "sites": [["Li", "1a", 0, 0, 0], ["Li", "1f", 0, 0.5, 0.5], ["Th", "1e", 0.5, 0.5, 0], ["Sn", "1g", 0.5, 0, 0.5], ["Se", "2m", 0.2409, 0, 0.7528], ["Se", "2n", 0.2413, 0.5, 0.2373]], "relaxed_in": "r²SCAN+rVV10", "starting_structure": "a calculated one from the Alexandria database"}, "ground_state": {"method": "r²SCAN+rVV10", "program": "dft", "energy_above_hull_meV_per_atom": 51, "magnetic_order": "none"}, "notes_on_the_results": {"notes": ["Where the asymmetry is near 1, Vzz's sign and axis say little.", "The remaining notes are on the crystal's structure and ground state.", "At its size, the gap in r²SCAN+rVV10 is typically 20 to 40% too narrow, by our tests, and can be under half the real one."]}, "run_times": {"this_property": ["r²SCAN+rVV10 single point with electric field gradients (8 atoms, 200 k-points): 31 s on 4 vCPUs (Intel Xeon)."]}}